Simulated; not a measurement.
{"formula": "SnS2", "space_group": "Fd-3m", "property": "point defect", "of": {"defect": "S vacancy"}, "method": {"name": "DD-RSH-CAM supercell at one k-point, with the atoms held where r²SCAN left them after a search in PBEsol, and corrected for its size", "program": "VASP 6.6.1, with our DFT code for the band gap and the permittivities, and pydefect 0.10.1 for the correction", "known_error": "Seven anion vacancies' levels were 0.2 eV from measured ones on average."}, "notes": ["Charges from +2 to 0 were calculated, in a supercell of 48 atoms whose images lie 10.4 Å apart. There, at one mean-value k-point, away from Γ, VASP relaxed seven defect structures with PBEsol, and then, with r²SCAN, the best at each charge that the defect held. A relaxation stops, often at its first step in the second functional, once it is predicted to gain under 4 meV more in the first or 8 meV in the second, and that gain is counted. One that runs out of steps may have up to 50 meV left. The size correction (after Kumagai and Oba) uses a static permittivity of 12.6.", "VASP then ran DD-RSH-CAM on four of the defect's structures and on the perfect cell, with the atoms held. Those are the states that were stable in r²SCAN or might become so, and the hybrid hasn't tested any other charge. The valence-band top is the perfect cell's highest level, moved by r²SCAN's step from its k-point to the true top, and the gap of 2.5 eV is DD-RSH-CAM's by our DFT code. These values leave out spin–orbit coupling, which hardly changes the ground state's gap. DD-RSH-CAM's share of exact exchange falls from 100% at short range to 16% at long range, which is the inverse of the crystal's electronic permittivity, and is half way between at 0.4 Å.", "The remaining notes are on the crystal's structure and ground state.", "The gap in r²SCAN is typically 20 to 30% too narrow, by our tests."], "caution": "Some of these results are doubtful; see the notes after them.", "structure": {"origin_choice": 2, "cell": {"a": 10.44}, "sites": [["Sn", "16c", 0, 0, 0], ["S", "32e", 0.2469, 0.2469, 0.2469]], "relaxed_in": "r²SCAN", "starting_structure": "a calculated one from the Materials Project"}, "values": {"host_band_gap_eV": 2.51, "stable_charges": [2, 0], "further_charges_may_be_stable": true, "transition_levels": [{"charges": "+2/0", "above_valence_band_eV": 1.85, "below_conduction_band_eV": 0.66}]}, "ground_state": {"method": "r²SCAN", "program": "our DFT code", "energy_above_hull_meV_per_atom": 0, "magnetic_order": "none"}, "notes_on_the_results": {"notes": ["As the Fermi level rises through the gap, the defect's charge goes from +2 to 0. (+2/0) lies 1.85 eV above the valence-band top and 0.66 eV below the conduction-band bottom. It takes more than one electron at once, but there the charge +1 lies 0.07 eV higher, so near that a negative U isn't shown. No negative state was found to be stable in the gap.", "Counting from the valence-band top, the study from r²SCAN's energies, in HSE06's gap of 2.1 eV, has (+2/+1) at 1.47 eV; (+1/0) unsettled at 1.67 eV. That puts (+2/+1) 0.60 eV below HSE06's conduction-band bottom. That study's energy at a charge of +1 isn't plain r²SCAN's, whose self-interaction tends to spread a carrier. The trapped electron's energy is taken from its orbital, as calculated in the same structure without that carrier. Not all of that study's levels are settled.", "At a charge of +2, its 3 nearest Sn (at first 2.58 Å away) move about 0.3 Å outwards. At a charge of 0, its 3 nearest Sn (at first 2.58 Å away) move by up to 0.4 Å outwards and 0.4 Å inwards.", "With self-interaction taken out, the study in r²SCAN traps an electron 0.60 eV from the conduction-band bottom, at a charge of +1. Methods can differ by half an eV or more on such a carrier, even on one structure.", "No run was made at a negative charge, since the search stops where PBEsol shows no level of the defect's own for more electrons, so such a state isn't ruled out.", "The study in r²SCAN has these doubts, which the hybrid hasn't tested. With the Fermi level at the valence-band top, Sn on S's site and a distant vacancy of Sn together cost 1.4 eV less, so there this vacancy may turn into such a pair.", "Another form of this crystal is 4 meV per atom lower, so this one may be unstable to a distortion that this supercell can't hold."]}, "run_times": {"this_property": ["Our DFT code, r²SCAN DFPT permittivity and Born charges with their ground state (12 atoms, 4×4×4 k-mesh, further k-points of its own for the field's response): 22 s on 4 vCPUs (AMD EPYC 9R45).", "Our DFT code, RPA@r²SCAN dielectric matrix at one q-point with its ground state (12 atoms, 4 k-points, 1,187 empty bands, 150 eV screening cutoff): 24 s on 16 vCPUs (AMD EPYC).", "Our DFT code, DD-RSH-CAM single point (12 atoms, 3×3×3 k-mesh): 17 s on 16 vCPUs (AMD EPYC).", "Our DFT code, DD-RSH-CAM's screened stand-in single point with band energies (12 atoms, 3×3×3 k-mesh, bands at 1 k-point): 29 s on 16 vCPUs (AMD EPYC).", "Our DFT code, HSE06 single point (12 atoms, 3×3×3 k-mesh): 15 s on 16 vCPUs (AMD EPYC).", "Our DFT code, HSE06 single point with band energies (12 atoms, 3×3×3 k-mesh, bands at 1 k-point): 16 s on 16 vCPUs (AMD EPYC).", "Our DFT code, r²SCAN single point with band energies (12 atoms, 4×4×4 k-mesh, bands at 4 k-points): 7 s on 4 vCPUs (Intel Xeon 6975P-C).", "Our DFT code, r²SCAN DFPT Γ-point phonons, permittivity and Born charges with their ground state (12 atoms, 4×4×4 k-mesh, further k-points of its own for the field's response): 62 s on 4 vCPUs (Intel Xeon 6975P-C).", "pydefect, finite-size charge corrections, 12 runs: 2 to 4 s each on 4 vCPUs, summing to 30 s.", "Its runs, timed or not, include those on the perfect crystal, and the semilocal search for the defect's structures."]}}